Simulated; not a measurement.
{"formula": "TiSnF6", "space_group": "Fm-3m", "property": "relaxed structure and formation energy", "method": {"name": "r²SCAN", "program": "dft", "known_error": "On oxides and halides in our tests, it missed measured formation enthalpies by 0.07 eV per atom and volumes by 1% on average. Its competing phases and elements may have used any of our builds. Put on one zero, their energies agreed within 0.13 meV per atom in nine of ten, but about one magnetic run in fifty ended in another state."}, "notes": ["The values with spin–orbit coupling rest on a further run, with no atom moved. All the others leave it out.", "The hull is built from a list of measured and predicted phases of these elements, in the same method. Most of those were relaxed by a learned potential and then loosely by DFT, which in a few left the potential's cell as it was.", "In our tests the cohesive energies of 22 transition metals missed by 0.4 eV per atom on average, and a compound carries its elements' errors in proportion.", "The formation energy is relative to ω-Ti (lower in r²SCAN than its usual form), grey Sn and F₂ molecules.", "The gap of a halide in r²SCAN is typically 25 to 35% too narrow, by our tests."], "caution": "Some of these results are doubtful; see the notes after them.", "structure": {"cell": {"a": 8.523}, "sites": [["Ti", "4a", 0, 0, 0], ["Sn", "4b", 0.5, 0.5, 0.5], ["F", "24e", 0.22, 0, 0]], "relaxed_in": "r²SCAN", "before_relaxation": {"source": "a calculated one, made by putting other elements into a structure from the Materials Project or the Crystallography Open Database and relaxing it with the learned potential PET-OMat", "space_group": "Fm-3m", "cell": {"a": 8.603}, "sites": [["Ti", "4a", 0, 0, 0], ["Sn", "4b", 0.5, 0.5, 0.5], ["F", "24e", 0.2204, 0, 0]]}}, "values": {"formation_energy_eV_per_atom": -3.161, "energy_above_hull_meV_per_atom": 49, "cohesive_energy_eV_per_atom": 4.81, "band_gap_eV": 2.79, "gap_is_direct": true, "least_direct_gap_eV": 2.79, "density_g_per_cm3": 3.01, "volume_Å3_per_atom": 19.35, "magnetic_order": "none", "formation_energy_with_spin_orbit_eV_per_atom": -3.155, "band_gap_with_spin_orbit_eV": 2.78, "least_direct_gap_with_spin_orbit_eV": 2.78, "dimensions_of_bonding": 3, "is_polar": false, "nearest_neighbours_Å": {"Ti–F": 1.88, "Sn–F": 2.39}, "neighbours": {"Ti": "6 F at 1.88 Å [TiF₆ octahedron]", "Sn": "6 F at 2.39 Å [SnF₆ octahedron]", "F": "1 Ti at 1.88 Å and 1 Sn at 2.39 Å (Ti–F–Sn 180°)"}, "lowest_mixture_of_other_formulas": [{"formula": "TiSn2F8", "space_group": "C2/m", "share_of_atoms": 0.688, "formation_energy_eV_per_atom": -2.983, "structure_is_from": "Alexandria"}, {"formula": "TiF4", "space_group": "Pnma", "share_of_atoms": 0.312, "formation_energy_eV_per_atom": -3.623, "structure_is_from": "the Materials Project"}], "energy_above_that_mixture_meV_per_atom": 22}, "notes_on_the_results": {"notes": ["A learned potential took the relaxation's first steps, and DFT finished it. Its relaxation looked for no distortion of lower symmetry, except any that an order of spins or orbitals brings. A separate calculation of its harmonic phonons, in the same method, gave an imaginary mode. That may mean that the crystal would distort at 0 K. These values are for the structure as given.", "Through its 6 F, Ti shares corners with 6 Sn. Through its 6 F, Sn shares corners with 6 Ti.", "The crystal lies 49 meV per atom above another structure of this formula, one from our own calculations in space group P-1. That structure has a formation energy of −3.209 eV per atom and 15.1 Å³ per atom, and is listed with 16 atoms in its primitive cell. On its own mesh of k-points, that structure's gap is 2.9 eV in r²SCAN.", "The relaxed crystal is itself among the listed phases, one from OQMD.", "No moments survive from a start with parallel spins.", "The band gap is direct, at L."]}, "run_times": {"relaxation_and_ground_state": ["The learned potential PET-MAD, first guess at the structure, which DFT may not use (8 atoms): 13 s on 4 vCPUs (AMD EPYC).", "r²SCAN single point, 3 runs (8 atoms): from 5 s (4×4×4 k-mesh) to 6 s (6×6×6 k-mesh) on 4 vCPUs (AMD EPYC), summing to 17 s.", "r²SCAN relaxation (8 atoms, 4×4×4 k-mesh, 5 steps): 7 s on 4 vCPUs (AMD EPYC).", "r²SCAN single point with band energies, 2 runs (8 atoms, 4×4×4 k-mesh): 6 s (bands at 12 k-points) and 7 s (bands at 32 k-points) on 4 vCPUs (AMD EPYC).", "r²SCAN+SOC single point with band energies (8 atoms, 4×4×4 k-mesh, bands at 6 k-points): 11 s on 4 vCPUs (AMD EPYC).", "Together these used 4.1 vCPU-minutes."]}}